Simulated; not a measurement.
{"material": "amorphous SiO₂/largely crystalline HfO₂ with an oxide layer of 50% B and 50% Ce", "family": "dipole layers between amorphous silica and largely crystalline hafnia", "design": {"dopant": "B", "codopant": "Ce", "share": 50}, "added_cations_1e14_per_cm2": {"B": 3.63, "Ce": 3.63}, "method": "Learned potentials made this structure. NEP89 quenched the two films, and PET-MAD relaxed them, and then, with every mass set to 25 u, melted the middle of the stack at 5000 K, held it at 3200 K for 4.5 ps, cooled it to 1400 K in 9 ps and then to 100 K, and relaxed it. r²SCAN at 500 eV (PAW, Γ point, dipole correction) then relaxed it for up to 12 steps, towards 0.12 eV/Å. Atoms tagged 0 stayed where the potentials put them, and those tagged 2 moved as one body. The undoped stacks' and crystalline oxides' values were calculated beforehand in the DFT code, with the same PAW files. A threshold shift is the vacuum step of a blank, which is the same stack with a layer of HfO₂, less this stack's.", "check_against_measurements": "This method missed its check: for six elements, differences between mean shifts were 0.32 V off, where 0.25 was allowed and predicting no change gives 0.44. That supports a large change's direction, and not its size. The other quantities are unchecked. No measured shift was compared for B. No measured shift was compared for Ce.", "limits": "There is no silicon channel, gate metal or fixed charge, and the layer was put at the interface by hand. The potentials have no explicit long-range electrostatics. PET-MAD's energies favour large dipoles more than r²SCAN's do, so it probably exaggerates differences between layers. The slab's free faces can set its gap. The melt's height is fixed by an assumed volume for each oxide, which the added thickness mostly repeats.", "note": "This is one small glass. Its step scatters from glass to glass by 0.6 to 1.2 V, depending on the layer, so only the mean of many is a prediction. A state's shares are as the DFT code divides it among the atoms, and another division would give other shares.", "zero_of_the_shifts": "The blank only adds HfO₂ to HfO₂, which should shift nothing, yet its vacuum step lies 0.26 ± 0.05 V from that of the stack with no layer, for an unknown cause. So the zero of these shifts is unsure by about that much, and those from the blank were mostly more negative than the measured ones.", "threshold_shift_of_all_cells_V": {"mean": -0.518, "standard_error": 0.064, "cells": 124, "mean_from_the_stack_with_no_layer": -0.257}, "r2SCAN": {"vacuum_step_hafnia_less_silica_eV": -0.957, "slab_gap_eV": 0.942, "highest_filled_state_shares": {"O": 0.95, "Si": 0.0, "Hf": 0.04, "Ce": 0.0, "B": 0.0}, "lowest_empty_state_shares": {"O": 0.04, "Si": 0.0, "Hf": 0.0, "Ce": 0.96, "B": 0.0}, "threshold_shift_V": -0.723, "largest_force_left_eV_per_angstrom": 0.118, "dopants": {"B": {"effective_coordination_number": 2.98, "oxygen_bond_angstrom": 1.368, "share_of_its_oxygens_on_Si": 0.25, "share_of_its_oxygens_on_Hf": 0.5}, "Ce": {"effective_coordination_number": 5.18, "oxygen_bond_angstrom": 2.259, "share_of_its_oxygens_on_Si": 0.14, "share_of_its_oxygens_on_Hf": 0.76}}, "Si_O_Si_bridges": 43, "oxygens_on_one_Si": 10, "O_O_bonds": 0}, "structure_from_the_learned_potentials": {"cell_angstrom": [10.5, 10.5, 29.0], "elements": "O O Si O O Si O Si Si O O O Si O O O O O O O O O O Si O O O O O Si Si O Si Si O O O O Si O O O O Si Si O Si Si Si O O Si Si O Si O O O Si O O O Si O Si O O Si O O O Si O O Hf O O O Hf O Hf O O O O O O Hf O O Hf O O O O O Hf O Hf O Hf O Hf O Hf Hf O Hf Hf Hf O Hf O O Hf O O Hf O Hf O Hf O O O O O O O O Hf Hf O Hf O O O O Hf O Hf O O O O O Ce O O O O Ce Ce B B O O O O Ce O O B B O O", "tags": "1011100100000111101111000110011001011110001000101000001011010010000110101212212112111221121111211222112222122221212121221122122111121112222112121111111111111111111111", "positions_angstrom": [[6.772, 7.219, 11.227], [4.267, 9.809, 8.731], [2.022, 1.137, 11.819], [5.616, 9.722, 18.134], [4.256, 9.418, 11.95], [1.011, 0.326, 6.684], [6.202, 9.382, 6.811], [7.552, 0.236, 11.98], [4.406, 6.244, 7.152], [1.91, 1.123, 5.582], [3.037, 5.492, 7.543], [6.726, 3.792, 5.123], [10.164, 8.204, 6.571], [1.111, 6.412, 9.901], [0.648, 4.461, 11.636], [0.138, 9.599, 18.008], [9.246, 7.515, 14.172], [7.624, 4.59, 7.541], [2.374, 8.856, 10.216], [3.963, 0.777, 16.491], [2.907, 1.95, 12.896], [2.683, 0.914, 10.31], [8.337, 10.475, 7.801], [10.288, 6.881, 9.112], [7.386, 8.302, 8.85], [1.864, 3.962, 9.29], [8.089, 9.49, 11.099], [5.408, 3.419, 7.405], [9.9, 5.67, 8.107], [2.691, 8.929, 11.813], [6.487, 6.677, 12.728], [10.489, 1.35, 7.389], [3.357, 1.663, 6.109], [1.675, 5.022, 10.499], [8.288, 2.269, 6.469], [8.83, 3.382, 11.331], [3.097, 5.331, 11.209], [2.987, 5.493, 16.382], [7.85, 8.063, 10.374], [9.252, 4.658, 5.619], [2.946, 2.609, 7.39], [0.332, 9.541, 5.958], [6.208, 7.154, 17.867], [2.288, 4.052, 7.718], [7.985, 3.82, 6.151], [8.599, 2.178, 9.105], [7.75, 2.724, 10.344], [4.647, 9.438, 7.19], [2.771, 10.139, 9.285], [0.233, 6.815, 5.936], [1.908, 10.267, 7.908], [6.268, 4.406, 8.394], [8.918, 1.454, 7.708], [4.84, 5.424, 5.787], [2.061, 4.84, 15.22], [10.433, 8.205, 8.185], [8.25, 3.519, 15.476], [6.609, 3.787, 9.845], [7.622, 9.087, 7.464], [9.205, 7.184, 10.276], [4.16, 0.255, 6.337], [5.475, 5.844, 8.361], [10.273, 3.144, 12.043], [4.175, 7.852, 6.943], [10.364, 5.351, 6.574], [8.543, 8.26, 6.412], [1.026, 4.237, 6.717], [3.349, 6.092, 12.621], [4.922, 6.335, 12.847], [4.233, 2.712, 5.193], [7.035, 1.463, 11.046], [5.255, 3.833, 5.808], [1.761, 10.116, 12.413], [6.69, 0.709, 23.817], [6.749, 2.46, 19.756], [6.693, 4.208, 23.827], [1.439, 0.707, 23.817], [0.163, 0.452, 20.169], [2.735, 9.449, 23.448], [2.174, 7.622, 18.433], [6.206, 5.86, 19.583], [9.46, 2.457, 22.058], [2.345, 1.396, 18.842], [9.965, 3.125, 13.639], [8.666, 0.704, 13.025], [9.132, 7.709, 23.869], [6.738, 5.955, 21.865], [4.133, 4.303, 17.459], [5.481, 4.073, 20.269], [6.735, 9.459, 21.86], [9.649, 1.03, 18.382], [9.731, 0.893, 16.323], [5.332, 7.796, 20.179], [7.854, 7.413, 19.984], [6.739, 2.465, 21.863], [8.101, 9.297, 15.182], [3.569, 1.942, 14.857], [1.487, 5.953, 21.865], [2.737, 2.453, 23.451], [6.691, 7.71, 23.818], [6.976, 9.259, 19.671], [3.298, 9.56, 19.301], [7.986, 9.455, 23.443], [4.207, 9.451, 22.058], [0.073, 0.707, 22.343], [7.988, 2.455, 23.447], [5.492, 0.829, 20.213], [7.987, 5.956, 23.45], [2.736, 5.951, 23.453], [0.072, 7.706, 22.344], [3.88, 7.703, 23.875], [4.186, 0.734, 18.544], [3.885, 4.201, 23.877], [4.401, 8.358, 16.286], [5.321, 7.703, 22.347], [0.286, 7.644, 20.285], [4.21, 5.953, 22.064], [8.825, 1.61, 14.794], [1.439, 7.703, 23.82], [0.076, 4.206, 22.348], [7.979, 2.401, 18.102], [1.3, 9.365, 19.682], [9.132, 0.703, 23.868], [9.458, 9.457, 22.052], [0.195, 4.636, 20.217], [3.88, 0.698, 23.871], [1.49, 2.463, 21.864], [8.014, 8.638, 17.744], [4.124, 5.913, 18.806], [4.337, 0.059, 14.08], [4.214, 7.987, 18.264], [5.326, 4.205, 22.351], [7.879, 4.661, 19.616], [6.726, 3.027, 16.637], [5.31, 2.42, 18.201], [4.212, 2.456, 22.064], [1.485, 9.454, 21.861], [9.135, 4.204, 23.871], [5.321, 0.703, 22.345], [10.223, 6.425, 18.038], [9.281, 6.033, 19.75], [1.442, 4.206, 23.826], [0.576, 5.5, 15.274], [9.46, 5.956, 22.061], [0.366, 2.599, 18.397], [8.103, 6.69, 16.415], [1.83, 5.806, 19.461], [6.241, 10.334, 12.838], [2.489, 3.724, 18.586], [2.545, 7.514, 12.559], [6.908, 1.274, 15.528], [9.094, 5.268, 14.455], [9.947, 8.072, 16.651], [1.684, 2.564, 18.632], [7.407, 7.445, 17.306], [4.845, 3.288, 15.663], [6.831, 7.873, 13.825], [0.576, 1.834, 11.564], [6.097, 4.717, 17.578], [5.78, 9.754, 15.738], [2.745, 5.181, 13.789], [2.136, 3.21, 15.437], [8.089, 8.241, 14.339], [4.898, 10.133, 12.905], [8.017, 0.462, 19.618], [7.433, 5.439, 13.134]]}, "structure_after_r2SCAN": {"cell_angstrom": [10.5, 10.5, 29.0], "elements": "O O Si O O Si O Si Si O O O Si O O O O O O O O O O Si O O O O O Si Si O Si Si O O O O Si O O O O Si Si O Si Si Si O O Si Si O Si O O O Si O O O Si O Si O O Si O O O Si O O Hf O O O Hf O Hf O O O O O O Hf O O Hf O O O O O Hf O Hf O Hf O Hf O Hf Hf O Hf Hf Hf O Hf O O Hf O O Hf O Hf O Hf O O O O O O O O Hf Hf O Hf O O O O Hf O Hf O O O O O Ce O O O O Ce Ce B B O O O O Ce O O B B O O", "tags": "1011100100000111101111000110011001011110001000101000001011010010000110101212212112111221121111211222112222122221212121221122122111121112222112121111111111111111111111", "positions_angstrom": [[6.738, 7.258, 11.216], [4.267, 9.809, 8.731], [1.97, 1.153, 11.76], [5.5, 9.708, 17.979], [4.216, 9.408, 11.911], [1.011, 0.326, 6.684], [6.202, 9.382, 6.811], [7.554, 0.215, 11.922], [4.406, 6.244, 7.152], [1.91, 1.123, 5.582], [3.037, 5.492, 7.543], [6.726, 3.792, 5.123], [10.164, 8.204, 6.571], [1.115, 6.42, 9.89], [0.612, 4.46, 11.594], [0.007, 9.579, 17.875], [9.202, 7.49, 14.081], [7.624, 4.59, 7.541], [2.333, 8.865, 10.195], [3.825, 0.778, 16.379], [2.806, 2.007, 12.831], [2.676, 0.92, 10.282], [8.337, 10.475, 7.801], [10.288, 6.881, 9.112], [7.386, 8.302, 8.85], [1.869, 3.96, 9.287], [8.145, 9.484, 11.062], [5.408, 3.419, 7.405], [9.9, 5.67, 8.107], [2.644, 8.943, 11.79], [6.42, 6.694, 12.699], [10.489, 1.35, 7.389], [3.357, 1.663, 6.109], [1.665, 5.025, 10.483], [8.288, 2.269, 6.469], [8.783, 3.385, 11.33], [3.07, 5.34, 11.215], [2.875, 5.47, 16.373], [7.852, 8.057, 10.365], [9.252, 4.658, 5.619], [2.946, 2.609, 7.39], [0.332, 9.541, 5.958], [6.083, 7.136, 17.685], [2.288, 4.052, 7.718], [7.985, 3.82, 6.151], [8.599, 2.178, 9.105], [7.725, 2.713, 10.328], [4.647, 9.438, 7.19], [2.769, 10.138, 9.274], [0.233, 6.815, 5.936], [1.908, 10.267, 7.908], [6.268, 4.406, 8.394], [8.918, 1.454, 7.708], [4.84, 5.424, 5.787], [1.968, 4.838, 15.19], [10.433, 8.205, 8.185], [8.158, 3.531, 15.338], [6.592, 3.782, 9.841], [7.622, 9.087, 7.464], [9.192, 7.152, 10.273], [4.16, 0.255, 6.337], [5.475, 5.844, 8.361], [10.247, 3.136, 11.99], [4.175, 7.852, 6.943], [10.364, 5.351, 6.574], [8.543, 8.26, 6.412], [1.026, 4.237, 6.717], [3.287, 6.122, 12.617], [4.852, 6.393, 12.844], [4.233, 2.712, 5.193], [7.007, 1.439, 11.001], [5.255, 3.833, 5.808], [1.723, 10.14, 12.386], [6.56, 0.691, 23.667], [6.626, 2.462, 19.616], [6.563, 4.19, 23.677], [1.309, 0.689, 23.668], [0.04, 0.43, 20.019], [2.604, 9.431, 23.299], [2.032, 7.607, 18.253], [6.078, 5.853, 19.449], [9.33, 2.439, 21.908], [2.235, 1.382, 18.765], [9.965, 3.126, 13.591], [8.651, 0.716, 12.963], [9.002, 7.691, 23.72], [6.608, 5.937, 21.715], [4.053, 4.262, 17.417], [5.323, 4.054, 20.105], [6.605, 9.44, 21.71], [9.546, 1.032, 18.269], [9.716, 0.95, 16.219], [5.213, 7.8, 20.014], [7.724, 7.382, 19.818], [6.609, 2.447, 21.713], [8.107, 9.292, 15.108], [3.48, 1.964, 14.788], [1.357, 5.935, 21.715], [2.607, 2.434, 23.301], [6.561, 7.692, 23.669], [6.846, 9.248, 19.534], [3.177, 9.521, 19.134], [7.856, 9.437, 23.294], [4.077, 9.433, 21.908], [-0.057, 0.688, 22.194], [7.857, 2.437, 23.298], [5.369, 0.803, 20.066], [7.857, 5.938, 23.3], [2.606, 5.932, 23.303], [-0.058, 7.688, 22.194], [3.75, 7.685, 23.726], [4.062, 0.718, 18.422], [3.755, 4.183, 23.727], [4.283, 8.395, 16.115], [5.191, 7.685, 22.198], [0.167, 7.622, 20.132], [4.079, 5.935, 21.915], [8.779, 1.633, 14.717], [1.309, 7.684, 23.67], [-0.054, 4.188, 22.198], [7.878, 2.416, 17.983], [1.184, 9.345, 19.545], [9.001, 0.685, 23.719], [9.328, 9.439, 21.902], [0.081, 4.617, 20.073], [3.749, 0.68, 23.721], [1.359, 2.444, 21.714], [7.904, 8.608, 17.607], [4.012, 5.916, 18.701], [4.356, 0.158, 13.967], [4.09, 7.963, 18.086], [5.196, 4.187, 22.202], [7.747, 4.621, 19.528], [6.64, 3.038, 16.512], [5.202, 2.39, 18.05], [4.082, 2.437, 21.914], [1.355, 9.436, 21.712], [9.005, 4.186, 23.721], [5.191, 0.685, 22.196], [10.106, 6.371, 17.93], [9.141, 5.99, 19.646], [1.312, 4.187, 23.676], [0.48, 5.504, 15.232], [9.329, 5.938, 21.911], [0.258, 2.605, 18.316], [8.01, 6.656, 16.289], [1.716, 5.791, 19.346], [6.248, 10.25, 12.751], [2.388, 3.71, 18.534], [2.472, 7.539, 12.551], [6.856, 1.257, 15.448], [9.037, 5.253, 14.322], [9.889, 8.007, 16.566], [1.573, 2.555, 18.566], [7.304, 7.423, 17.167], [4.753, 3.302, 15.565], [6.791, 7.856, 13.817], [0.515, 1.822, 11.47], [6.012, 4.694, 17.503], [5.734, 9.754, 15.643], [2.674, 5.216, 13.781], [2.036, 3.213, 15.391], [8.06, 8.226, 14.288], [4.894, 10.145, 12.82], [7.888, 0.44, 19.458], [7.336, 5.418, 13.057]]}, "run_times": ["melt and quench of 2 cells with the learned potential PET-MAD, 64 runs (166 atoms): 3,548 to 6,232 s each on 4 vCPUs (AMD EPYC, Intel Xeon).", "r²SCAN relaxation, 127 runs (166 atoms): 503 to 9,206 s each on 16 vCPUs (AMD EPYC, Intel Xeon).", "HSE06 single point, 4 runs (166 atoms): 653 to 1,732 s each on 16 vCPUs (AMD EPYC, Intel Xeon)."]}